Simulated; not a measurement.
{"formula": "BiCu2O4", "space_group": "I4_1/a", "property": "surface energy and band edges", "of": {"face": "(1 1 0)", "terminations": ["O, with Bi at 0.52 Å beneath it as cut", "O, with 2 Cu at 0.65 Å beneath it as cut"]}, "method": {"name": "r²SCAN on a slab", "program": "dft", "known_error": "Magnets with a gap are untested, and on ten faces of other crystals ionisation energies were on average 0.8 eV too low in r²SCAN and 0.4 eV off in HSE06, and up to 1.7 and 1.1 too low."}, "notes": ["Those differ slightly, which adds to the error of any difference between the runs, and can by itself fail a check.", "The slab was started in the crystal's magnetic order, and no other was tried at the face.", "The band edges given are the crystal's own.", "The surface stress is rough: in our test on one face of a metal, it went from 0.8 to 1.9 N/m with the mesh and the thickness.", "The moments are sizes, for each element's outermost atoms, however deep those lie. Each is within a sphere whose radius is about 0.4 of its atom's shortest bond, so a change in that bond at the face changes the value by that alone.", "The cut isn't flat, but goes round some atoms.", "The cut breaks 14.9 Bi–O (2.45 to 2.49 Å) and 5.0 Cu–O (1.84 to 1.94 Å) bonds per nm², for the two new faces together.", "The slab's two sides differ, so its energy and stress are their means, and any pair of numbers is in the order of the terminations.", "The slab's atoms weren't shaken in DFT, so any distortion that orders the orbitals at the face may have been missed. In our tests with a U on six faces whose ions have a choice of orbitals, shaking lowered two surface energies, by 12 and 23%.", "The slab is bare and stoichiometric. A learned potential (PET-OMat) chose its cut and starting positions, from which r²SCAN relaxed it, with its middle held. A reconstruction may have been missed.", "The remaining notes are on the crystal's structure and ground state.", "r²SCAN can choose the wrong magnetic order, or give one to a crystal that really has none."], "caution": "Some of these results are doubtful; see the notes after them.", "structure": {"origin_choice": 2, "cell": {"a": 5.781, "c": 9.705}, "sites": [["Bi", "4a", 0, 0.25, 0.125], ["Cu", "8d", 0, 0, 0.5], ["O", "16f", 0.1434, 0.0293, 0.3254]], "relaxed_in": "r²SCAN", "starting_structure": "a calculated one, made by putting other elements into a structure from the Materials Project or the Crystallography Open Database and relaxing it with the learned potential PET-OMat", "slab": {"atoms": 70, "thickness_A": 20.1, "surface_cell": {"a": 6.38, "b": 6.38, "gamma": 98.9}}}, "values": {"mean_surface_energy_J_per_m2": 0.96, "ionisation_energy_eV": [5.53, 5.81], "electron_affinity_eV": [5.25, 5.53], "work_function_eV": [5.39, 5.67], "mean_tensile_surface_stress_averaged_over_directions_N_per_m": 0.6, "outer_atoms_move_out_from_slab_middle_A": [{"O": -0.37}, {"O": -0.02}], "moment_within_spheres_of_topmost_atoms_μB": [{"Cu": 0.05}, {"Cu": 0.43}], "their_moment_within_spheres_in_the_crystal_μB": [{"Cu": {"least": 0.01, "greatest": 0.55}}, {"Cu": {"least": 0.01, "greatest": 0.55}}]}, "ground_state": {"method": "r²SCAN", "program": "dft", "energy_above_hull_meV_per_atom": 0, "magnetic_order": "antiferromagnetic"}, "notes_on_the_results": {"notes": ["The slab has no gap. That may be because its faces have states of their own or charge passes between them, but also because its d or f electrons have filled other orbitals than in the crystal, so all its values are doubtful.", "A calculation of the band edges in HSE06 failed.", "The values leave out spin–orbit coupling, which takes the crystal's gap from 0.28 to 0.26 eV, and can move both band edges.", "Another cut of this face gives 0.89 J/m².", "The remaining notes are on the crystal's structure and ground state.", "In its magnetic order, a distortion strains the crystal by up to 1.6% and shifts atoms by up to 0.05 Å, which is averaged out in the structure that is given.", "Without a U, the gap in r²SCAN of a compound with moments on an open d shell can be several times too narrow."]}, "run_times": {"this_property": ["The learned potential PET-OMat, first guess at the structure, which DFT may not use (14 atoms): 9 s on 4 vCPUs (AMD EPYC).", "The learned potential PET-OMat, screening and relaxations of candidate slabs, 3 runs (at most 96 atoms): from 95 s (1 face) to 3.7 min (12 faces) on 16 vCPUs, summing to 7.2 min.", "r²SCAN single point, 23 runs (spin-polarised): from 16 s (14 atoms, 175 k-points) to 16 min (140 atoms, 15 k-points, cell with vacuum) on 16 vCPUs (AMD EPYC), summing to 73 min.", "r²SCAN single point, 9 runs (spin-polarised, cell with vacuum): from 5.1 min (70 atoms, 54 k-points) to 49 min (140 atoms, 54 k-points) on 32 vCPUs, summing to 2.1 h.", "r²SCAN relaxation in a fixed cell, 14 runs (spin-polarised, cell with vacuum): from 1.7 min (42 atoms, 16 k-points, 6 steps) to 21 min (112 atoms, 24 k-points, 7 steps) on 16 vCPUs (AMD EPYC), summing to 1.7 h.", "HSE06 single point with band energies (14 atoms, 48 k-points, bands at 5 k-points, spin-polarised): 47 s on 16 vCPUs (AMD EPYC).", "r²SCAN single point with band energies (14 atoms, 48 k-points, bands at 1 k-point, spin-polarised): 17 s on 4 vCPUs (AMD EPYC).", "r²SCAN single point with band energies, 3 runs (spin-polarised): from 12 s (14 atoms, 5×5×5 k-mesh, bands at 1 k-point) to 16 min (140 atoms, 15 k-points, bands at 17 k-points, cell with vacuum) on 16 vCPUs (AMD EPYC), summing to 22 min.", "HSE06 single point, 2 runs (70 atoms, 8 k-points, spin-polarised, cell with vacuum): 2.2 to 4.8 h each on 32 vCPUs (AMD EPYC).", "HSE06 single point (42 atoms, 9 k-points, spin-polarised, cell with vacuum): 40 min on 16 vCPUs (AMD EPYC).", "r²SCAN single point, 3 runs (spin-polarised, cell with vacuum): from 3.4 min (42 atoms, 25 k-points) to 51 min (112 atoms, 15 k-points) on 16 vCPUs (AMD EPYC), summing to 58 min.", "r²SCAN single point, 2 runs (spin-polarised, cell with vacuum): 22 min (70 atoms, 54 k-points) and 22 min (140 atoms, 12 k-points) on 32 vCPUs (AMD EPYC).", "HSE06 single point, with its SCF unconverged (70 atoms, 8 k-points, spin-polarised, cell with vacuum): 17 min on 32 vCPUs (AMD EPYC).", "r²SCAN relaxation in a fixed cell (140 atoms, 12 k-points, spin-polarised, cell with vacuum, 8 steps): 7.9 h on 16 vCPUs (AMD EPYC).", "HSE06 single point, unfinished, 2 runs (84 atoms, spin-polarised, cell with vacuum): 5.0 h (6 k-points) and 5.0 h (4 k-points) on 32 vCPUs (AMD EPYC).", "HSE06 single point, unfinished (42 atoms, 16 k-points, spin-polarised, cell with vacuum): 5.0 h on 16 vCPUs (AMD EPYC).", "r²SCAN single point with band energies (140 atoms, 12 k-points, bands at 17 k-points, spin-polarised, cell with vacuum): 53 min on 32 vCPUs (AMD EPYC).", "Together these used 959 vCPU-hours.", "These runs were for 6 cuts of its faces together."]}}